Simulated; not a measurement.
{"formula": "HfTa(AsO4)3", "space_group": "R3c", "property": "relaxed structure and formation energy", "method": {"name": "r²SCAN", "program": "dft", "known_error": "On oxides and halides in our tests, it missed measured formation enthalpies by 0.07 eV per atom and volumes by 1% on average. Its competing phases and elements may have used any of our builds. Put on one zero, their energies agreed within 0.13 meV per atom in nine of ten, but about one magnetic run in fifty ended in another state."}, "notes": ["A learned potential took the relaxation's first steps, and DFT finished it. No distortion of lower symmetry was looked for, except any that an order of spins or orbitals brings, so the crystal may be unstable against one.", "The values with spin–orbit coupling rest on a further run, with no atom moved. All the others leave it out.", "The hull is built from a list of measured and predicted phases of these elements, in the same method. Most of those were relaxed by a learned potential and then loosely by DFT, which in a few left the potential's cell as it was.", "In our tests the cohesive energies of 22 transition metals missed by 0.4 eV per atom on average, and a compound carries its elements' errors in proportion.", "A label such as O1 counts that element's sites, in the structure's order.", "Our list of phases has no other structure of this formula, so none was compared.", "In a wide-gap oxide of Ti, V, Nb, Ta, Mo or W, the gap in r²SCAN is typically 0 to 15% below the measured edge of absorption, by our tests."], "structure": {"cell": {"a": 9.027, "c": 23.809}, "sites": [["Hf", "6a", 0, 0, 0.0026], ["Ta", "6a", 0, 0, 0.2151], ["As", "18b", 0.0588, 0.3837, 0.2764], ["O", "18b", 0.0431, 0.2002, 0.5542], ["O", "18b", 0.0507, 0.196, 0.2624], ["O", "18b", 0.152, 0.469, 0.6232], ["O", "18b", 0.1899, 0.4666, 0.3326]], "relaxed_in": "r²SCAN", "before_relaxation": {"source": "a guess, made by putting other elements into another crystal's structure, and relaxing or resizing it with learned potentials", "space_group": "R3c", "cell": {"a": 9.096, "c": 23.321}, "sites": [["Hf", "6a", 0, 0, 0], ["Ta", "6a", 0, 0, 0.2178], ["As", "18b", 0.0578, 0.383, 0.2764], ["O", "18b", 0.0303, 0.1952, 0.552], ["O", "18b", 0.047, 0.1935, 0.266], ["O", "18b", 0.1543, 0.4696, 0.6198], ["O", "18b", 0.1841, 0.4704, 0.3344]]}}, "values": {"formation_energy_eV_per_atom": -2.138, "energy_above_hull_meV_per_atom": 0, "cohesive_energy_eV_per_atom": 5.49, "band_gap_eV": 4.56, "gap_is_direct": false, "least_direct_gap_eV": 4.57, "density_g_per_cm3": 4.6, "volume_Å3_per_atom": 16.47, "magnetic_order": "none", "formation_energy_with_spin_orbit_eV_per_atom": -2.136, "band_gap_with_spin_orbit_eV": 4.48, "least_direct_gap_with_spin_orbit_eV": 4.51, "dimensions_of_bonding": 3, "is_polar": true, "nearest_neighbours_Å": {"As–O": 1.65, "Ta–O": 1.95, "Hf–O": 2.04}, "neighbours": {"Hf": "6 O (3 at 2.04 and 3 at 2.06 Å) [HfO₆ octahedron, angles 85 to 94°]", "Ta": "6 O (3 at 1.95 and 3 at 1.99 Å) [TaO₆ octahedron]", "As": "4 O (2 at 1.65 and 2 at 1.69 Å) [AsO₄ tetrahedron, angles 106 to 112°]", "O1 and O3": "1 As at 1.65 Å and 1 Hf at 2.04 to 2.06 Å (As–O–Hf 150 to 158°)", "O2 and O4": "1 As at 1.69 Å and 1 Ta at 1.95 to 1.99 Å (As–O–Ta 149 to 154°)"}, "lowest_mixture_of_other_formulas": [{"formula": "HfAs2O7", "space_group": "P2_1/c", "share_of_atoms": 0.588, "formation_energy_eV_per_atom": -2.077, "structure_is_by_analogy": true}, {"formula": "TaO(AsO4)", "space_group": "Cmc2_1", "share_of_atoms": 0.412, "formation_energy_eV_per_atom": -2.227, "structure_is_from": "our own calculations"}], "energy_above_that_mixture_meV_per_atom": 0}, "notes_on_the_results": {"notes": ["Through its 6 O, Hf shares corners with 6 As. Through its 6 O, Ta shares corners with 6 As. Through its 4 O, As shares corners with 2 Hf and 2 Ta.", "The formation energy is relative to hcp Hf, bcc Ta, black As (not its usual form) and O₂ molecules.", "The relaxed crystal is itself among the listed phases, one built by analogy with a form of HfTaP₃O₁₂.", "No moments survive from a start with parallel spins.", "The band gap is indirect, from Γ to the zone-boundary point k = (0, 0.5, 1). The least direct gap lies at the zone-boundary point k = (0, 0.5, 1). Here k is in the reciprocal axes of the conventional cell."]}, "run_times": {"relaxation_and_ground_state": ["The learned potential PET-MAD, first guess at the structure, which DFT may not use (34 atoms): 21 s on 4 vCPUs (AMD EPYC).", "r²SCAN single point, 2 runs (34 atoms, 16 k-points): 15 s and 32 s (spin-polarised) on 4 vCPUs (AMD EPYC).", "r²SCAN single point (34 atoms, 4×4×4 k-mesh): 13 s on 16 vCPUs (AMD EPYC).", "r²SCAN relaxation (34 atoms, 16 k-points, 7 steps): 19 s on 16 vCPUs (AMD EPYC).", "r²SCAN single point with band energies, 3 runs (34 atoms, 16 k-points): from 11 s (bands at 11 k-points) to 22 s (bands at 28 k-points) on 16 vCPUs (AMD EPYC), summing to 52 s.", "r²SCAN+SOC single point with band energies (34 atoms, 16 k-points, bands at 9 k-points): 34 s on 16 vCPUs (AMD EPYC).", "Together these used 36 vCPU-minutes."]}}